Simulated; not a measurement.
{"material": "amorphous As₂₀Ge₁₄Se₆₆", "nominal_atomic_percent": {"As": 20.0, "Ge": 14.0, "Se": 66.0}, "how_its_cells_were_made": "A learned potential (a NEP) cooled 6 melts of about 100 atoms (starting temperature 1200 K) at 0.7 K/ps, under 0.3 GPa, and another, PET-MAD, annealed them. VASP, in r²SCAN+rVV10 without spin, then relaxed each glass's atoms and volume at 0 K. The melts were cooled under a load, which was chosen to bring six trial glasses near their measured densities. So fast a quench leaves more disorder than a real glass has, and the composition may really crystallise or unmix.", "cell": "Number 1 of 6. One cell's values scatter about the glass's.", "atoms_in_the_cell": {"As": 20, "Ge": 14, "Se": 66}, "structure": {"method": "A learned potential's quench, last relaxed in r²SCAN+rVV10 by our DFT code.", "cubic_cell_side_angstrom": 14.41, "positions_angstrom": {"As": [[10.23, 4.82, 13.36], [11.99, 4.38, 5.51], [10.34, 7.63, 1.12], [7.54, 10.56, 1.06], [5.26, 4.35, 13.89], [10.27, 10.81, 2.71], [2.32, 6.45, 10.68], [14.08, 1.3, 12.05], [12.09, 10.67, 7.9], [8.74, 6.01, 7.35], [7.22, 9.81, 11.62], [4.58, 0.96, 3.84], [4.38, 12.27, 2.54], [0.02, 5.46, 7.83], [5.25, 6.87, 8.5], [13.25, 12.17, 2.11], [7.04, 5.94, 2.43], [10.79, 0.99, 4.0], [13.81, 13.38, 4.22], [4.51, 6.66, 4.91]], "Ge": [[12.87, 14.1, 9.34], [6.21, 1.28, 6.89], [7.94, 1.26, 9.99], [2.03, 9.66, 11.96], [2.57, 1.94, 13.09], [9.13, 9.12, 8.98], [5.14, 2.25, 0.8], [4.75, 10.77, 13.72], [0.03, 8.24, 13.84], [3.96, 12.95, 6.06], [1.16, 5.97, 3.97], [10.97, 2.38, 11.16], [0.78, 12.17, 7.36], [13.31, 6.06, 1.19]], "Se": [[0.9, 11.88, 0.95], [11.05, 12.8, 8.56], [8.07, 11.78, 3.08], [9.98, 8.41, 3.34], [2.82, 0.56, 5.46], [6.06, 10.63, 9.68], [5.98, 2.6, 4.94], [11.11, 5.34, 1.75], [3.43, 5.27, 8.9], [4.88, 1.92, 10.35], [1.77, 1.64, 10.88], [2.74, 7.68, 3.56], [6.08, 14.27, 10.4], [9.33, 5.11, 5.29], [8.36, 1.48, 14.27], [0.52, 4.66, 2.08], [8.08, 7.06, 0.49], [3.06, 12.03, 8.03], [0.21, 7.72, 6.87], [9.7, 0.39, 11.31], [9.58, 4.3, 10.77], [12.02, 5.29, 7.75], [4.53, 0.7, 13.5], [7.13, 1.41, 1.86], [2.39, 8.08, 13.7], [0.11, 0.01, 7.63], [8.44, 1.59, 7.69], [0.08, 11.3, 5.25], [11.46, 13.22, 4.82], [4.34, 8.23, 6.72], [2.63, 8.75, 9.85], [7.22, 3.39, 10.78], [8.56, 8.41, 6.82], [13.6, 13.4, 11.48], [6.39, 7.78, 3.85], [14.29, 3.03, 5.51], [13.69, 8.38, 1.68], [14.23, 10.73, 8.95], [6.58, 12.25, 13.98], [6.27, 13.38, 6.31], [14.41, 5.96, 10.19], [4.18, 1.81, 8.06], [6.42, 5.25, 7.15], [12.14, 14.1, 1.09], [4.06, 10.15, 1.48], [2.38, 13.48, 1.8], [13.63, 7.09, 4.86], [1.96, 4.3, 5.4], [3.81, 11.13, 4.59], [9.85, 10.7, 0.3], [11.57, 2.01, 6.03], [0.67, 1.14, 14.24], [11.82, 2.98, 13.29], [5.49, 8.68, 12.85], [4.9, 5.87, 1.32], [12.69, 1.46, 2.55], [3.1, 11.76, 12.33], [8.25, 11.37, 9.18], [14.07, 9.96, 12.28], [8.17, 7.77, 10.69], [12.45, 2.09, 9.35], [2.85, 4.25, 13.56], [3.42, 2.51, 2.44], [13.45, 6.18, 13.23], [11.39, 9.18, 9.65], [8.31, 3.88, 14.39]]}}, "density": {"method": "The volume that VASP's r²SCAN+rVV10 gave after the learned potential's quench.", "known_error": "It was about 4% under the measured density in 32 chalcogenide glasses and films.", "g_per_cm3": 4.29}, "thermal_conductivity": {"method": "Calculated by the harmonic theory of Allen and Feldman, in r²SCAN+rVV10 without spin, by our plane-wave PAW DFT code. That relaxed the cell's atoms again at its volume, to 0.003 eV/Å, and found its force constants by perturbation theory, at 300 eV and Γ. They were interpolated to 4×4×4 wavevectors, with the long-ranged forces of the Born charges. A mode's diffusivity sums its couplings to the others by the heat flux, and we gave that sum's delta function a Gaussian's standard deviation of 0.39 meV, which is four spacings of the lower half of the modes. The modes have Bose–Einstein statistics, and the structure is frozen at every temperature. Anharmonicity, the long free paths of sound waves, any electrons' heat and a film's interfaces are left out.", "known_error": "It usually reads low, and it failed its check on changes. For about 35 chalcogenide glasses and films at room temperature, it gave a median of about 0.75 of the measured value, and 0.6 to 1.15 for eight in ten. Most bulk selenides read about 0.7, as did Ge₂Sb₂Te₅, the best-measured film, while one laboratory's films and two Te-rich glasses mostly read high. It followed the changes among bulk Ge–Ga–Se glasses, but among like tellurides it did worse than assuming none. Other temperatures are unchecked, and many such glasses soften or crystallise below 600 K.", "at_300_k_w_per_m_k": 0.153, "along_x_y_and_z_at_300_k_w_per_m_k": [0.189, 0.1, 0.171], "by_temperature_w_per_m_k": {"100 K": 0.136, "150 K": 0.145, "200 K": 0.15, "250 K": 0.152, "300 K": 0.153, "400 K": 0.155, "500 K": 0.155, "600 K": 0.156}}, "dielectric_response": {"method": "Perturbation theory in r²SCAN+rVV10 by our DFT code, on one shifted k-point, with the ions' part from the harmonic modes at Γ. One soft mode can dominate that part in a cell.", "known_error": "These weren't checked against measurements, and defect levels in a quenched cell's gap can inflate them. In 99 chalcogenide cells the electronic constant was a median 6% above that of a method in VASP, and the static one 9%.", "electronic_dielectric_constant": 7.13, "static_dielectric_constant": 16.1, "mean_born_charges_e": {"As": 1.77, "Ge": 2.43, "Se": -1.05}}, "run_times": ["r²SCAN+rVV10 relaxation, perturbation theory with a field and Allen–Feldman sums in our DFT code (100 atoms): 1,118 s on 16 vCPUs (AMD EPYC)."]}